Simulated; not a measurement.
{"material": "amorphous SiO₂/largely crystalline HfO₂ with an oxide layer of 50% Tb and 50% Zr", "family": "dipole layers between amorphous silica and largely crystalline hafnia", "design": {"dopant": "Zr", "codopant": "Tb", "share": 50}, "added_cations_1e14_per_cm2": {"Tb": 3.63, "Zr": 3.63}, "method": "Learned potentials made this structure. NEP89 quenched the two films, and PET-MAD relaxed them, and then, with every mass set to 25 u, melted the middle of the stack at 5000 K, held it at 3200 K for 4.5 ps, cooled it to 1400 K in 9 ps and then to 100 K, and relaxed it. r²SCAN in our DFT code at 500 eV (PAW, Γ point, dipole correction) then relaxed it for up to 12 steps, towards 0.12 eV/Å. Atoms tagged 0 stayed where the potentials put them, and those tagged 2 moved as one body. The undoped stacks' and crystalline oxides' values were calculated beforehand in our DFT code, with the same PAW files. A threshold shift is the vacuum step of a blank, which is the same stack with a layer of HfO₂, less this stack's. The learned potential is poor for open 4f shells, so it melted Y in place of Tb, and only the DFT relaxation tells the two apart. There Tb is trivalent, with its 4f electrons held in the core, so their levels are left out of the gap.", "check_against_measurements": "This method missed its check: for six elements, differences between mean shifts were 0.32 V off, where 0.25 was allowed and predicting no change gives 0.44. That supports a large change's direction, and not its size. The other quantities are unchecked. No measured shift was compared for Tb. No measured shift was compared for Zr.", "limits": "There is no silicon channel, gate metal or fixed charge, and the layer was put at the interface by hand. The potentials have no explicit long-range electrostatics. PET-MAD's energies favour large dipoles more than r²SCAN's do, so it probably exaggerates differences between layers. The slab's free faces can set its gap. The melt's height is fixed by an assumed volume for each oxide, which the added thickness mostly repeats.", "note": "This is one small glass. Its step scatters from glass to glass by 0.6 to 1.2 V, depending on the layer, so only the mean of many is a prediction. A state's shares are as our DFT code divides it among the atoms, and another division would give other shares.", "caution": "Some of these results are doubtful; see the notes after them.", "zero_of_the_shifts": "The blank only adds HfO₂ to HfO₂, which should shift nothing, yet its vacuum step lies 0.26 ± 0.05 V from that of the stack with no layer, for an unknown cause. So the zero of these shifts is unsure by about that much, and those from the blank were mostly more negative than the measured ones.", "threshold_shift_of_all_cells_V": {"mean": -0.348, "standard_error": 0.06, "cells": 125, "mean_from_the_stack_with_no_layer": -0.085}, "r2SCAN": {"vacuum_step_hafnia_less_silica_eV": -1.256, "slab_gap_eV": 4.392, "highest_filled_state_shares": {"Si": 0.0, "O": 0.95, "Hf": 0.04, "Zr": 0.0, "Tb": 0.0}, "lowest_empty_state_shares": {"Si": 0.01, "O": 0.35, "Hf": 0.16, "Zr": 0.44, "Tb": 0.04}, "threshold_shift_V": -0.676, "largest_force_left_eV_per_angstrom": 0.084, "dopants": {"Tb": {"effective_coordination_number": 5.11, "oxygen_bond_angstrom": 2.299, "share_of_its_oxygens_on_Si": 0.8, "share_of_its_oxygens_on_Hf": 0.3}, "Zr": {"effective_coordination_number": 4.94, "oxygen_bond_angstrom": 2.063, "share_of_its_oxygens_on_Si": 0.44, "share_of_its_oxygens_on_Hf": 0.39}}, "Si_O_Si_bridges": 40, "oxygens_on_one_Si": 17, "O_O_bonds": 0}, "structure_from_the_learned_potentials": {"cell_angstrom": [10.5, 10.5, 29.0], "elements": "Si O O O O Si Si O O O Si O Si O O Si Si O Si Si O O O O O O O Si O O Si O O O O O O O Si O Si Si O O Si O Si O O O O Si O O O O Si O O O Si O O Si O O Si O O Si Si Si O Hf Hf O O O O O O O O Hf O Hf O O O O O Hf O Hf O Hf O O O O O Hf Hf O O Hf Hf O O O O O Hf Hf O O O O Hf Hf O O O O Hf Hf O O O O Hf Hf O O Hf Hf O Hf Hf O O O Hf O Zr Zr O O O Tb Tb O O O Zr O Tb O O O Zr O O O O Tb", "tags": "0000010110110111001010101011001011000011011001010110110111100001101001002212221211111122212121211221211122121112221111221221121112222221122122111111111111111111111111", "positions_angstrom": [[2.89, 8.423, 5.721], [7.888, 6.806, 6.07], [8.286, 2.009, 7.048], [9.665, 8.575, 5.573], [4.387, 8.602, 5.146], [4.368, 0.811, 15.175], [6.776, 9.222, 8.603], [4.133, 3.411, 9.707], [0.105, 10.462, 10.931], [8.072, 8.752, 7.739], [1.622, 5.779, 15.08], [10.273, 4.592, 12.293], [1.938, 3.24, 6.788], [7.384, 0.452, 12.125], [4.101, 7.545, 11.305], [8.76, 6.068, 9.804], [1.843, 8.073, 8.262], [3.144, 2.26, 6.309], [0.224, 7.979, 15.499], [1.388, 6.0, 6.263], [6.079, 2.05, 10.5], [4.971, 0.527, 5.556], [3.224, 6.501, 14.846], [1.742, 9.541, 5.364], [7.78, 5.457, 10.863], [8.966, 5.626, 8.258], [9.703, 7.063, 10.565], [9.686, 2.965, 12.356], [0.643, 9.047, 7.721], [0.4, 2.81, 6.484], [0.284, 1.301, 10.104], [2.182, 4.626, 6.025], [2.306, 8.897, 12.533], [0.142, 2.012, 13.304], [7.006, 9.18, 5.311], [5.868, 2.868, 6.0], [1.496, 6.551, 7.795], [10.315, 5.756, 5.966], [2.476, 7.836, 11.321], [6.293, 8.057, 9.681], [8.16, 8.385, 6.145], [6.478, 0.53, 10.811], [7.954, 0.606, 14.889], [10.125, 0.452, 6.094], [8.85, 5.644, 6.634], [1.902, 1.685, 10.153], [0.329, 9.528, 6.183], [2.083, 8.274, 9.825], [4.987, 1.571, 8.06], [1.908, 4.694, 13.669], [5.179, 10.014, 10.954], [9.874, 1.693, 7.065], [9.873, 2.487, 10.817], [7.227, 0.004, 9.458], [2.157, 7.042, 5.286], [6.234, 8.165, 12.475], [5.475, 8.401, 11.061], [2.054, 4.059, 11.044], [0.916, 9.418, 15.168], [5.635, 9.435, 7.476], [4.702, 1.822, 6.467], [6.578, 3.609, 8.362], [3.113, 8.473, 7.338], [1.404, 4.973, 12.167], [5.44, 1.446, 16.225], [1.97, 3.516, 8.373], [2.544, 3.138, 9.823], [10.328, 1.296, 8.55], [8.047, 4.34, 6.17], [5.468, 2.696, 9.156], [7.188, 3.207, 6.892], [5.518, 9.542, 5.863], [3.582, 2.087, 22.026], [0.081, 0.617, 23.42], [1.598, 7.469, 18.5], [7.077, 2.087, 22.031], [5.326, 4.574, 23.796], [5.332, 7.016, 23.847], [5.248, 8.587, 20.194], [5.333, 9.824, 23.792], [6.696, 8.312, 18.124], [8.298, 2.961, 15.778], [8.847, 9.033, 20.129], [3.452, 10.134, 19.7], [1.935, 3.631, 20.07], [0.096, 4.295, 19.594], [0.078, 4.615, 21.839], [0.076, 7.338, 22.034], [0.087, 9.866, 21.835], [8.784, 3.774, 20.262], [1.834, 9.821, 23.79], [4.917, 7.353, 18.57], [3.579, 4.616, 21.841], [3.763, 4.456, 19.646], [0.079, 2.09, 22.033], [7.071, 4.494, 19.502], [1.788, 8.547, 20.224], [3.58, 7.336, 22.037], [8.827, 4.574, 23.795], [9.251, 8.072, 16.15], [7.084, 7.334, 22.028], [1.978, 0.05, 16.691], [8.883, 4.735, 16.355], [4.398, 3.707, 17.802], [1.834, 1.763, 23.843], [3.582, 0.617, 23.418], [5.451, 1.846, 18.195], [8.826, 7.019, 23.854], [6.295, 8.495, 15.042], [3.406, 8.667, 18.164], [7.829, 5.67, 17.856], [3.586, 9.861, 21.836], [7.08, 5.868, 23.423], [8.828, 3.204, 22.322], [5.385, 3.257, 20.125], [7.175, 3.002, 18.174], [3.724, 9.815, 15.49], [5.365, 6.452, 16.745], [7.079, 0.619, 23.422], [8.829, 8.454, 22.319], [1.846, 0.676, 20.113], [1.827, 4.571, 23.795], [8.834, 9.827, 23.787], [5.464, 5.779, 19.702], [8.886, 1.73, 17.499], [1.829, 8.452, 22.319], [7.312, 0.513, 18.082], [0.391, 1.317, 16.572], [3.407, 0.839, 17.952], [5.327, 1.768, 23.849], [5.329, 3.207, 22.321], [5.333, 8.452, 22.32], [1.823, 7.013, 23.849], [7.08, 9.864, 21.838], [0.075, 5.867, 23.425], [7.009, 9.707, 19.598], [3.134, 6.134, 18.698], [1.83, 3.205, 22.319], [3.577, 5.866, 23.426], [0.819, 9.39, 17.971], [8.828, 1.767, 23.848], [7.081, 4.612, 21.84], [0.177, 10.181, 19.8], [0.501, 6.957, 14.208], [7.326, 7.392, 16.369], [6.925, 2.298, 14.336], [9.083, 8.714, 13.227], [0.109, 4.87, 15.413], [5.323, 0.775, 13.853], [0.378, 10.049, 12.947], [4.19, 8.228, 14.065], [1.234, 7.04, 16.458], [2.896, 1.575, 15.241], [9.66, 1.235, 19.213], [4.38, 4.822, 16.021], [7.973, 5.968, 14.984], [1.129, 2.881, 15.165], [2.379, 4.564, 16.075], [5.313, 0.547, 19.726], [5.541, 3.783, 14.837], [7.378, 9.661, 13.696], [0.272, 6.146, 19.134], [8.197, 3.106, 12.964], [1.683, 6.486, 11.716], [9.908, 3.599, 17.812], [8.896, 6.502, 12.699]]}, "structure_after_r2SCAN": {"cell_angstrom": [10.5, 10.5, 29.0], "elements": "Si O O O O Si Si O O O Si O Si O O Si Si O Si Si O O O O O O O Si O O Si O O O O O O O Si O Si Si O O Si O Si O O O O Si O O O O Si O O O Si O O Si O O Si O O Si Si Si O Hf Hf O O O O O O O O Hf O Hf O O O O O Hf O Hf O Hf O O O O O Hf Hf O O Hf Hf O O O O O Hf Hf O O O O Hf Hf O O O O Hf Hf O O O O Hf Hf O O Hf Hf O Hf Hf O O O Hf O Zr Zr O O O Tb Tb O O O Zr O Tb O O O Zr O O O O Tb", "tags": "0000010110110111001010101011001011000011011001010110110111100001101001002212221211111122212121211221211122121112221111221221121112222221122122111111111111111111111111", "positions_angstrom": [[2.89, 8.423, 5.721], [7.888, 6.806, 6.07], [8.286, 2.009, 7.048], [9.665, 8.575, 5.573], [4.387, 8.602, 5.146], [4.617, 0.814, 15.018], [6.776, 9.222, 8.603], [4.177, 3.441, 9.67], [0.18, 10.467, 10.886], [8.072, 8.752, 7.739], [1.877, 5.752, 14.975], [10.428, 4.64, 12.257], [1.938, 3.24, 6.788], [7.583, 0.488, 12.035], [4.231, 7.572, 11.368], [8.852, 6.098, 9.792], [1.843, 8.073, 8.262], [3.144, 2.26, 6.309], [0.507, 7.94, 15.364], [1.388, 6.0, 6.263], [6.085, 2.043, 10.507], [4.971, 0.527, 5.556], [3.489, 6.45, 14.723], [1.742, 9.541, 5.364], [7.888, 5.52, 10.883], [8.966, 5.626, 8.258], [9.845, 7.089, 10.478], [9.861, 3.022, 12.279], [0.643, 9.047, 7.721], [0.4, 2.81, 6.484], [0.37, 1.3, 10.064], [2.182, 4.626, 6.025], [2.431, 8.952, 12.478], [0.324, 2.073, 13.216], [7.006, 9.18, 5.311], [5.868, 2.868, 6.0], [1.496, 6.551, 7.795], [10.315, 5.756, 5.966], [2.598, 7.876, 11.296], [6.332, 8.034, 9.644], [8.16, 8.385, 6.145], [6.568, 0.546, 10.805], [8.22, 0.591, 14.783], [10.125, 0.452, 6.094], [8.85, 5.644, 6.634], [1.996, 1.652, 10.095], [0.329, 9.528, 6.183], [2.206, 8.297, 9.798], [4.987, 1.571, 8.06], [2.127, 4.686, 13.572], [5.313, 9.988, 11.029], [9.874, 1.693, 7.065], [10.028, 2.545, 10.748], [7.234, 0.022, 9.417], [2.157, 7.042, 5.286], [6.474, 8.098, 12.405], [5.622, 8.376, 11.063], [2.133, 4.043, 11.001], [1.214, 9.365, 15.051], [5.635, 9.435, 7.476], [4.702, 1.822, 6.467], [6.578, 3.609, 8.362], [3.113, 8.473, 7.338], [1.553, 5.004, 12.11], [5.713, 1.455, 16.038], [1.97, 3.516, 8.373], [2.601, 3.122, 9.788], [10.328, 1.296, 8.55], [8.047, 4.34, 6.17], [5.492, 2.684, 9.152], [7.188, 3.207, 6.892], [5.518, 9.542, 5.863], [3.929, 2.009, 21.82], [0.428, 0.538, 23.213], [1.938, 7.383, 18.335], [7.424, 2.008, 21.824], [5.674, 4.496, 23.589], [5.679, 6.937, 23.64], [5.592, 8.524, 20.004], [5.68, 9.745, 23.586], [7.018, 8.263, 17.956], [8.588, 2.933, 15.597], [9.176, 8.951, 19.928], [3.785, 10.068, 19.509], [2.278, 3.549, 19.866], [0.441, 4.19, 19.386], [0.425, 4.536, 21.632], [0.423, 7.26, 21.827], [0.434, 9.787, 21.628], [9.129, 3.688, 20.051], [2.181, 9.742, 23.583], [5.248, 7.282, 18.404], [3.926, 4.537, 21.634], [4.095, 4.391, 19.453], [0.426, 2.011, 21.826], [7.407, 4.433, 19.334], [2.122, 8.463, 20.032], [3.927, 7.257, 21.83], [9.174, 4.496, 23.588], [9.542, 8.033, 16.029], [7.431, 7.255, 21.821], [2.273, -0.005, 16.54], [9.14, 4.688, 16.238], [4.713, 3.65, 17.618], [2.181, 1.684, 23.636], [3.929, 0.538, 23.211], [5.782, 1.787, 18.031], [9.173, 6.94, 23.647], [6.558, 8.495, 14.936], [3.746, 8.596, 17.987], [8.143, 5.639, 17.736], [3.933, 9.782, 21.629], [7.427, 5.79, 23.216], [9.175, 3.126, 22.115], [5.721, 3.181, 19.918], [7.506, 2.966, 17.976], [3.998, 9.813, 15.334], [5.68, 6.402, 16.569], [7.426, 0.54, 23.215], [9.176, 8.376, 22.112], [2.161, 0.594, 19.897], [2.174, 4.492, 23.588], [9.181, 9.749, 23.58], [5.786, 5.706, 19.531], [9.173, 1.646, 17.276], [2.176, 8.373, 22.112], [7.587, 0.461, 17.874], [0.648, 1.212, 16.401], [3.739, 0.776, 17.77], [5.674, 1.689, 23.642], [5.676, 3.128, 22.114], [5.68, 8.374, 22.113], [2.17, 6.934, 23.642], [7.427, 9.786, 21.631], [0.422, 5.788, 23.218], [7.339, 9.652, 19.41], [3.472, 6.06, 18.493], [2.177, 3.126, 22.112], [3.924, 5.788, 23.219], [1.154, 9.309, 17.799], [9.175, 1.688, 23.642], [7.428, 4.533, 21.633], [0.486, 10.113, 19.597], [0.745, 6.929, 14.08], [7.61, 7.365, 16.213], [7.146, 2.302, 14.212], [9.301, 8.737, 13.164], [0.361, 4.889, 15.327], [5.57, 0.775, 13.701], [0.548, 10.145, 12.92], [4.446, 8.184, 13.939], [1.536, 7.009, 16.305], [3.148, 1.569, 15.076], [9.937, 1.136, 19.0], [4.645, 4.792, 15.874], [8.233, 5.926, 14.857], [1.343, 2.872, 15.101], [2.641, 4.533, 15.97], [5.642, 0.483, 19.555], [5.804, 3.792, 14.664], [7.6, 9.678, 13.598], [0.615, 6.039, 18.925], [8.365, 3.146, 12.844], [1.834, 6.503, 11.638], [10.252, 3.499, 17.592], [9.034, 6.522, 12.674]]}, "notes_on_the_results": {"known_limit": "Where our DFT code holds a lanthanide's 4f shell in the core, it uses pslibrary's PAW files with an added f projector. That projector was set by agreement with VASP, so a repeat in VASP isn't wholly independent. "}, "run_times": ["melt and quench of 2 cells with the learned potential PET-MAD, 64 runs (166 atoms): 2,493 to 5,575 s each on 4 vCPUs (AMD EPYC, Intel Xeon).", "r²SCAN relaxation in our DFT code, 127 runs (166 atoms): 112 to 939 s each on 16 vCPUs (AMD EPYC, Intel Xeon).", "HSE06 single point in our DFT code, 4 runs (166 atoms): 434 to 899 s each on 16 vCPUs (AMD EPYC, Intel Xeon)."]}